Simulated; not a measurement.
{"property": "XPS core-level shifts at a defect", "host": "diamond", "formula": "C", "space_group": "Fd-3m", "defect": "Zn on a site of C", "symbol": "Zn_C(-2)", "charge": -2, "series": ["Core-level shifts of the host's atoms around a guest on a site of C in diamond"], "method": "Every value is calculated by DFT, and not measured, in the plane-wave PAW program VASP 6.6.1. The cell has 216 sites, on a lattice from r²SCAN in our DFT code, with one mean-value k-point, a cutoff of 410 eV, a finer grid for the density than usual and the PAW files C and Zn. The start is the lowest state of this charge in an earlier search of many sites, shapes and spins, in r²SCAN and HSE06. Its relaxation is in the meta-GGA r²SCAN, as a closed shell. That state's bonds, charges and core levels are used to choose at most three atoms, within 5.5 Å of the defect. On that structure, r²SCAN, the screened hybrid HSE06 and the GGA PBEsol give each one's binding energy as the difference of two total energies (ΔSCF), without and with a whole core hole. Its electron leaves the cell, the valence electrons relax, and the atoms and the other core electrons are held. The hole has no spin, and there is no spin–orbit coupling. Such an energy holds a constant of the PAW file, so only its shift is given, from a reference in the same supercell. Our own code aligns each cell with the perfect one by its far atoms' core levels, and takes out the potential of a charged defect's images, as Kumagai and Oba's point charges (Phys. Rev. B 89, 195205) in the crystal's calculated static permittivity. The warm-ups start from neutral atoms' density, which in a charged cell draws a harmless warning from VASP's mixer (BRMIX).", "definitions": "A positive shift is to a higher binding energy. It's that between two peaks of one sample, with one Fermi level, in the limit of few defects. A defect that moves the Fermi level also moves all the peaks together, which isn't counted. A charged defect's own potential is counted, with no screening by free carriers or by a nearby defect of the other sign. The initial-state part is from the Kohn–Sham core level in the ground state, and the screening part is the rest, which is negative where the electrons screen the hole better than at the reference. The final state is the one that an SCF with a closed shell reached, and there are no satellites, widths or intensities. Few atoms lie beside a dilute defect, so a shift doesn't show that its peak could be seen. A small v is a vacancy.", "lab_check": "This method missed its lab check, whose mark was a mean miss of 25%. On 36 shifts of a host's atom with one or two known bonds changed, r²SCAN's mean miss was 0.63 eV, or 56% of the measured shifts' mean size (59% in HSE06 and 52% in PBEsol). Of the 34 that were measured at 0.3 eV or more, it gave 33 the right sign and 1 almost no shift, but it gave the smaller shift of Si–H in silicon the wrong sign. All are lines of O, C, Si, Ge or As, so no metal's line was checked, and none was measured at a lone defect in a bulk crystal. They are of the same bond at a surface, at an interface or in a film, where its strain, screening and charge differ. Our shift was too large in 13 of the 14 where our defect was charged (mostly O–H), and too small in 15 of the 22 where it was neutral. On 6 shifts between two forms of a guest, mostly in heavily doped or implanted samples, r²SCAN's mean miss was 2.55 eV (89%), with every sign right. Most of that miss is from two shifts in SiO₂ between forms of opposite charge, which it made about 2.5 times too large.", "known_error": "In our tests in r²SCAN, a cell about twice as large moved 35 shifts at 16 charged defects by a mean 0.02 eV (1.5% of their mean size) and at most 0.08, and 12 shifts at 6 neutral ones by a mean 0.04 eV (6%) and at most 0.15, at a deep defect in silicon. A cutoff of 600 eV with harder PAW files for the light elements moved 20 shifts by a mean 0.01 eV (0.7%). Like atoms' core levels in the perfect cells differ by up to 0.04 eV, and mostly by under 0.01, so a shift of under 0.1 eV means little. Searching 47 defects again, with three times the random moves, found a state that was over 0.1 eV lower at 5 of their 154 stable charges (3%), all in oxides.", "notes": ["Zn's own line isn't given, as this defect is the reference for Zn's other forms in this crystal.", "With one k-point, atoms that should be alike beside a deep defect in silicon can differ in their places and shifts, and the most shifted of them is the one given. This host has shown the same error."], "lines": [{"line": "C 1s", "atom": "C3", "which": "the C whose bonds the defect changes most, or one of several such, which is on or near a site of its own, 1.8 Å from the nearest part of the defect", "neighbours_in_r²SCAN": "3 C at 1.49 Å and 1 Zn at 1.79 Å", "against": "the line of C in the perfect crystal", "shift_eV": {"r²SCAN": -4.22, "HSE06": -4.35, "PBEsol": -4.1}, "agreement_between_methods": "The three methods agree on the sign. They span 0.25 eV, or 6% of their mean size.", "parts_in_r²SCAN_eV": {"initial_state": -4.24, "screening": 0.02}, "alignment_and_images_included_in_r²SCAN_eV": -1.22, "reference_sites_in_r²SCAN": [{"neighbours": "4 C at 1.54 Å"}]}], "structure_in_r²SCAN": {"shape": "One Zn lies on a 4-fold site of C, with 4 C at 1.79 Å.", "largest_force_eV_per_Å": 0.03, "nearest_and_most_shifted_atoms": {"columns": "atom, x, y and z (Å from the defect's middle), and initial-state shift (eV; C 1s) from its own site in the perfect crystal, or for one of the defect's own atoms from its reference", "rows": ["Zn1 0.000 0.000 0.000 –", "C2 1.034 1.033 1.033 -4.24", "C3 -1.033 1.033 -1.034 -4.24", "C4 -1.033 -1.034 1.033 -4.24", "C5 1.034 -1.033 -1.033 -4.20", "C6 -1.809 1.809 -0.029 -1.75", "C7 0.030 1.809 1.809 -1.75", "C8 0.029 -1.809 -1.809 -1.75", "C9 -1.809 -0.030 1.810 -1.75", "C10 1.810 -0.029 -1.809 -1.75", "C11 1.810 -1.809 -0.029 -1.75", "C12 1.810 1.810 0.030 -1.75", "C13 -1.810 0.030 -1.810 -1.75", "C14 -1.810 -1.810 0.030 -1.75", "C15 1.810 0.029 1.810 -1.75", "C16 -0.029 1.810 -1.810 -1.75"]}, "primitive_cell_Å": ["0.0000 1.7799 -1.7799", "-1.7799 -1.7799 0.0000", "0.0000 1.7799 1.7799"], "supercell_matrix": [[-3, 0, 3], [-3, 0, -3], [-3, -6, -3]], "nearest_image_Å": 10.7}, "run_times": ["r²SCAN relaxation in VASP, with core levels and a triplet's single point (216 atoms): 445 s on 16 vCPUs (AMD EPYC).", "r²SCAN relaxation of the perfect cell in VASP, with core levels (216 atoms): 132 s on 16 vCPUs (AMD EPYC).", "r²SCAN single point in VASP, and its Bader charges in critic2 (216 atoms): 308 s on 16 vCPUs (AMD EPYC).", "r²SCAN single points without a core hole and with each, in VASP, from a semilocal warm-up, 2 runs (216 atoms): 187 to 195 s each on 16 vCPUs (AMD EPYC).", "HSE06 single point without a core hole, in VASP, from a semilocal warm-up, 2 runs (216 atoms): 305 to 354 s each on 16 vCPUs (AMD EPYC, Intel Xeon).", "HSE06 single point with a core hole, in VASP, from a semilocal warm-up, 2 runs (216 atoms): 221 to 361 s each on 16 vCPUs (AMD EPYC, Intel Xeon).", "PBEsol single points without a core hole and with each, in VASP, from a semilocal warm-up, 2 runs (216 atoms): 110 to 130 s each on 16 vCPUs (AMD EPYC, Intel Xeon).", "PBEsol single point without a core hole, in VASP, from a semilocal warm-up (216 atoms): 38 s on 16 vCPUs (Intel Xeon)."]}